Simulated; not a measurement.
{"formula": "ZrTi2V", "space_group": "P4/mmm", "property": "relaxed structure and formation energy", "method": {"name": "r²SCAN", "program": "dft", "known_error": "On magnetic metals in our tests, it missed measured formation enthalpies by 0.08 eV per atom and volumes by 2% on average. Its competing phases and elements may have used any of our builds. Put on one zero, their energies agreed within 0.13 meV per atom in nine of ten, but about one magnetic run in fifty ended in another state."}, "notes": ["A learned potential took the relaxation's first steps, and DFT finished it. No distortion of lower symmetry was looked for, except any that an order of spins or orbitals brings, so the crystal may be unstable against one.", "The hull is built from a list of measured and predicted phases of these elements, in the same method. Most of those were relaxed by a learned potential and then loosely by DFT, which in a few left the potential's cell as it was.", "In our tests the cohesive energies of 22 transition metals missed by 0.4 eV per atom on average, and a compound carries its elements' errors in proportion.", "The states at the Fermi level are averaged over about 0.1 eV.", "The formation energy is relative to ω-Zr (lower in r²SCAN than its usual form), ω-Ti (lower in r²SCAN than its usual form) and bcc V.", "Our list of phases has no other structure of this formula, so none was compared.", "A non-collinear magnetic order, of which none was calculated, may be lower.", "r²SCAN can give a metal moments that are too large, or that the real one lacks, and can choose the wrong order."], "structure": {"cell": {"a": 3.185, "c": 7.193}, "sites": [["Zr", "1a", 0, 0, 0], ["Ti", "2h", 0.5, 0.5, 0.2798], ["V", "1b", 0, 0, 0.5]], "relaxed_in": "r²SCAN", "before_relaxation": {"source": "a calculated one from the Alexandria database", "space_group": "P4/mmm", "cell": {"a": 3.235, "c": 6.76}, "sites": [["Zr", "1a", 0, 0, 0], ["Ti", "2h", 0.5, 0.5, 0.2926], ["V", "1b", 0, 0, 0.5]]}}, "values": {"formation_energy_eV_per_atom": 0.026, "energy_above_hull_meV_per_atom": 32, "cohesive_energy_eV_per_atom": 4.91, "band_gap_eV": 0.0, "states_at_fermi_level_per_eV_per_atom": 1.05, "unenhanced_sommerfeld_coefficient_mJ_per_K2_per_mol_of_atoms": 2.48, "density_g_per_cm3": 5.41, "volume_Å3_per_atom": 18.25, "magnetic_order": "antiferromagnetic", "kind_of_order_is_decided_in_this_method": true, "net_moment_μB_per_formula_unit": 0.0, "dimensions_of_bonding": 3, "is_polar": false, "nearest_neighbours_Å": {"Ti–V": 2.75, "Zr–Ti": 3.02}, "neighbours": {"Zr": "8 Ti at 3.02 Å and 4 Zr at 3.19 Å", "Ti": "4 V at 2.75 Å, 4 Zr at 3.02 Å and 5 Ti (1 at 3.17 and 4 at 3.19 Å)", "V": "8 Ti at 2.75 Å and 4 V at 3.19 Å"}, "shortest_distances_of_other_pairs_Å": {"Zr–V": 3.6}, "lowest_mixture_of_other_formulas": [{"formula": "TiV2", "space_group": "I4/mmm", "share_of_atoms": 0.375, "formation_energy_eV_per_atom": -0.016, "structure_is_from": "Alexandria"}, {"formula": "Ti", "share_of_atoms": 0.375}, {"formula": "Zr", "share_of_atoms": 0.25}], "energy_above_that_mixture_meV_per_atom": 32}, "run_times": {"relaxation_and_ground_state": ["The learned potential PET-OMat, first guess at the structure, which DFT may not use (4 atoms): 9 s on 4 vCPUs (AMD EPYC).", "r²SCAN single point, 13 runs: from 6 s (4 atoms, 432 k-points, light settings) to 28 s (16 atoms, 128 k-points, spin-polarised, light settings) on 4 vCPUs, summing to 2.8 min.", "r²SCAN single point, 7 runs (spin-polarised): from 11 s (16 atoms, 108 k-points, light settings) to 44 s (16 atoms, 1,024 k-points) on 16 vCPUs (AMD EPYC), summing to 3.0 min.", "r²SCAN relaxation (4 atoms, 512 k-points, spin-polarised, 6 steps): 23 s on 4 vCPUs (Intel Xeon).", "r²SCAN relaxation, 6 runs (spin-polarised): from 13 s (8 atoms, 256 k-points, 7 steps) to 45 s (16 atoms, 144 k-points, 5 steps) on 16 vCPUs (AMD EPYC), summing to 2.5 min.", "r²SCAN single point with band energies (8 atoms, 2,048 k-points, bands at 160 k-points, spin-polarised): 28 s on 16 vCPUs (AMD EPYC).", "Together these used 1.8 vCPU-hours."]}}